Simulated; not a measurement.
{"formula": "MgB12", "space_group": "Fm-3m", "property": "relaxed structure and formation energy", "method": {"name": "r²SCAN", "program": "dft", "known_error": "On alloys and other crystals with few anions or none in our tests, it missed measured formation enthalpies by 0.05 eV per atom and volumes by 1.5% on average. Its competing phases and elements may have used one too. Put on one zero, their energies agreed within 0.13 meV per atom in nine of ten, but about one magnetic run in fifty ended in another state."}, "notes": ["A learned potential took the relaxation's first steps, and DFT finished it. No distortion of lower symmetry was looked for, except any that an order of spins or orbitals brings, so the crystal may be unstable against one.", "The hull is built from a list of measured and predicted phases of these elements, in the same method. Most of those were relaxed by a learned potential and then loosely by DFT, which in a few left the potential's cell as it was.", "The formation energy is relative to hcp Mg and α-rhombohedral B.", "Our list of phases has no other structure of this formula, so none was compared."], "caution": "Some of these results are doubtful; see the notes after them.", "structure": {"cell": {"a": 7.421}, "sites": [["Mg", "4a", 0, 0, 0], ["B", "48i", 0.5, 0.1687, 0.1687]], "relaxed_in": "r²SCAN", "before_relaxation": {"source": "a calculated one from the Open Quantum Materials Database", "space_group": "Fm-3m", "cell": {"a": 7.419}, "sites": [["Mg", "4a", 0, 0, 0], ["B", "48i", 0.5, 0.1687, 0.1687]]}}, "values": {"formation_energy_eV_per_atom": -0.013, "energy_above_hull_meV_per_atom": 90, "cohesive_energy_eV_per_atom": 5.86, "band_gap_eV": 0.56, "gap_is_direct": false, "least_direct_gap_eV": 1.51, "density_g_per_cm3": 2.5, "volume_Å3_per_atom": 7.86, "magnetic_order": "none", "dimensions_of_bonding": 3, "is_polar": false, "nearest_neighbours_Å": {"B–B": 1.71, "Mg–B": 2.76}, "neighbours": {"Mg": "24 B at 2.76 Å", "B": "5 B (1 at 1.71 and 4 at 1.77 Å) and 2 Mg at 2.76 Å"}, "lowest_mixture_of_other_formulas": [{"formula": "Mg2B25", "space_group": "P-4n2", "share_of_atoms": 0.944, "formation_energy_eV_per_atom": -0.1, "structure_is_by_analogy": true}, {"formula": "MgB7", "space_group": "Imma", "share_of_atoms": 0.056, "formation_energy_eV_per_atom": -0.16, "structure_is_from": "the Materials Project"}], "energy_above_that_mixture_meV_per_atom": 90}, "measured": ["Measured on MgB12 (phase not stated): density 2.46 g/cm³ (293 K).", "Measured on MgB12 (phase not stated): formation enthalpy -221.8 kJ/mol (298 K)."], "notes_on_the_results": {"notes": ["With a gap as narrow as this crystal's, r²SCAN can put the wrong valley lowest, as it does in Ge.", "No moments survive from a start with parallel spins.", "The band gap is indirect, from Γ to X. The least direct gap lies at X.", "At its size, the gap in r²SCAN is typically 20 to 40% too narrow, by our tests, and can be under half the real one."]}, "run_times": {"relaxation_and_ground_state": ["The learned potential PET-MAD, first guess at the structure, which DFT may not use (13 atoms): 9 s on 4 vCPUs (Intel Xeon).", "r²SCAN single point (13 atoms, 5×5×5 k-mesh, spin-polarised): 6 s on 4 vCPUs (Intel Xeon 6975P-C).", "r²SCAN relaxation, 2 runs (13 atoms): 4 s (6×6×6 k-mesh, 6 steps) and 4 s (7×7×7 k-mesh, 2 steps) on 4 vCPUs (AMD EPYC).", "r²SCAN single point with band energies (13 atoms, 6×6×6 k-mesh, bands at 52 k-points): 4 s on 16 vCPUs (AMD EPYC).", "r²SCAN single point with band energies (13 atoms, 6×6×6 k-mesh, bands at 5 k-points): 3 s on 4 vCPUs (AMD EPYC).", "Together these used 2.8 vCPU-minutes."]}}